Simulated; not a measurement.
{"formula": "RbBiGeS4", "space_group": "P2_1/c", "property": "refractive index and optical absorption", "method": {"name": "r²SCAN+rVV10 by independent particles, moved to HSE06's gap, without excitons, local fields, phonons or spin–orbit coupling", "program": "dft", "known_error": "In our tests on 54 crystals with direct gaps over 1.2 eV, it missed the refractive index measured below the gap by 3% on average, while Abbe numbers were about a quarter too high, and absorption near the edge was often only half the measured."}, "notes": ["If p, d or f levels of Bi form a band edge, spin–orbit coupling mixes them, which can brighten a weak or forbidden transition, though not one that parity forbids, and can shrink the spread between polarisations.", "The onsets share the error of HSE06's gap. In our tests on 56 compounds of Tl, Pb or Bi, HSE06 without spin–orbit coupling missed the measured gap by 0.5 eV on average, and was usually too wide.", "Coordinates of k are in the reciprocal axes of the conventional cell.", "The remaining notes are on the crystal's structure and ground state.", "Without spin–orbit coupling, the gap in r²SCAN+rVV10 of a compound of Pb, Bi or Po can be far wider than the real one, as it is in PbTe and Bi₂Te₃.", "With spin–orbit coupling a gap in r²SCAN+rVV10 is usually too narrow, so it needn't be nearer the real one than the gap without."], "caution": "Some of these results are doubtful; see the notes after them.", "values": {"refractive_index_at_long_wavelengths": 2.49, "electronic_permittivity": 6.22, "refractive_index_at_589_nm": 2.69, "refractive_index_at_589_nm_by_polarisation": {"nearly perpendicular to the ab plane": 2.56, "along b": 2.73, "at 8° from a": 2.77}, "birefringence_at_long_wavelengths": 0.147, "birefringence_at_589_nm": 0.207, "abbe_number": null, "onset_of_direct_absorption_at_1_per_μm_eV": 2.9, "onset_above_band_gap_eV": 0.32, "onset_of_direct_absorption_at_10_per_μm_eV": 3.41, "direct_absorption_at_589_nm_per_μm": 0, "efficiency_of_an_ideal_solar_cell_0.5_μm_thick_by_direct_absorption_percent": 5.8}, "structure": {"cell": {"a": 6.57, "b": 6.784, "c": 17.804, "beta": 108.32}, "sites": [["Rb", "4e", 0.225, 0.2505, 0.466], ["Bi", "4e", 0.2626, 0.2052, 0.2205], ["Ge", "4e", 0.2936, 0.7306, 0.8413], ["S", "4e", 0.0859, 0.7527, 0.4167], ["S", "4e", 0.0858, 0.6734, 0.7174], ["S", "4e", 0.4735, 0.5124, 0.1355], ["S", "4e", 0.5025, 0.0037, 0.1445]], "relaxed_in": "r²SCAN+rVV10", "starting_structure": "a measured one from the Crystallography Open Database"}, "ground_state": {"method": "r²SCAN+rVV10", "program": "dft", "energy_above_hull_meV_per_atom": 0, "magnetic_order": "none"}, "notes_on_the_results": {"notes": ["Every transition is moved up by 0.51 eV, which makes the least direct gap 2.71 eV, as in HSE06. The band gap in HSE06 is 2.58 eV, and without phonons nothing is absorbed between the two.", "The transition across r²SCAN+rVV10's least direct gap, at the zone-boundary point k = (0.5, 0, 0), is weak: its Kane energy 2|p|²/m is 0.24 eV, as a mean over polarisations. That is summed over the 2 transitions within about 0.03 eV of the lowest. The first transition at that point whose mean Kane energy is 1 eV or more lies 0.94 eV higher.", "Some polarisation reaches 1 per μm at 2.76 eV, and at 3.32 eV all of them do, a spread of 0.56 eV. The first polarisation lies along b and the last at 38° from c, 90° apart.", "Up to 10 eV, the mean ε₂, smoothed, has a peak of 10 at 4.4 eV.", "The mean index rises by 0.1832 from 656 to 486 nm, for an Abbe number of 9.2, which doesn't count, since the crystal absorbs at or near those wavelengths.", "Sunlight (AM1.5G) offers 5.3 mA/cm² above the band gap of 2.58 eV, of which a film 500 nm thick on a mirror, with no reflection at its front, absorbs 2.8 by direct transitions. With only the radiative loss of a perfect absorber with that gap, a film's efficiency would be 5.8%.", "Spin–orbit coupling, which is left out, narrows the least direct gap by 0.40 eV, and may move the onsets by as much. A solar cell's efficiency could be far from this one."]}, "run_times": {"this_property": ["HSE06 single point with band energies (28 atoms, 18 k-points, bands at 7 k-points): 51 s on 32 vCPUs (Intel Xeon).", "r²SCAN+rVV10 single point with independent-particle optics, 2 runs (28 atoms, 30 k-points): 45 s (1 k-point for the optics, 50 empty bands) and 6.3 min (135 empty bands) on 16 vCPUs.", "Together these used 2.3 vCPU-hours."]}}